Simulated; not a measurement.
{"material": "Pnma PtSi(100) on Pbcn W₂C(101)", "family": "joints between two conductors", "design": {"substrate": "W2C", "film": "PtSi", "fit": 1}, "method": "One abrupt interface between two stoichiometric slabs in vacuum, at 0 K, with the film strained to the substrate. Indices are on the axes of each space group's standard setting. Each crystal was relaxed beforehand in r²SCAN+rVV10 in VASP. The learned potential PET-MAD ranked its faces and endings, and with D3 chose the arrangement, and but for magnetic metals and some other magnets set the film's thinning and inner displacements and each slab's far face, which DFT holds as they are. r²SCAN+rVV10 in our DFT code (PAW, 480 eV, dipole correction) relaxed up to 6 Å on each side of the interface, and the same atoms of each slab alone, for up to three pairs of endings. The values are those of the pair with the highest work of separation less the cost of its two cuts, which is the potential's less what the bare slabs gain in DFT.", "check_against_measurements": {"summary": "The works were compared with published values for 30 pairs. The 6 pairs of solid elements, whose values rest on estimated surface energies, were 0.27 J/m² off (root mean square), but the 24 of a metal on a carbide, nitride or boride, mostly measured as liquid drops and then raised by 28% (the median by which the solid metals' calculated surface energies exceed their liquids' measured surface tensions), were 1.3 J/m² too high on average, and their differences hardly beat predicting none (1.15 against 1.26 J/m²). The work functions of 41 faces, nearly all of elements, were 0.31 eV off, and 0.11 eV too low on average. Works between other compounds, and the distance, are unchecked. About a fifth of the library was added after this comparison: most of its magnets, ordered alloys and semimetals, every crystal of over 24 atoms, and those with Pr, Nd or a noble gas.", "properties": {"work of separation": {"bar": "missed, with an error in a change of 1.18 J/m², against a bar of 0.45 and 1.44 for predicting no change", "least_change_taken_as_resolved": "1.45 J/m²"}, "contact potential": {"bar": "missed, with an error in a change of 0.41 eV, against a bar of 0.30 and 0.82 for predicting no change", "least_change_taken_as_resolved": "0.45 eV"}}}, "warnings": ["Nothing tests how far the two crystals would react in time, or whether this interface could be grown. Other faces, endings or oxygen contents can give very different values."], "substrate": {"formula": "W2C", "space_group": "Pbcn", "lattice_lengths_A": [4.705, 6.063, 5.194], "face": "(101)", "cells_in_the_ending": 1, "outer_planes_before_relaxing": "W, W₂ at 1.2 Å, WC₂ at 1.5 Å, W at 1.7 Å (the cut goes through a plane of W₂, and leaves it partly filled, with W)", "on_the_relaxed_bare_face": "each element's outermost atom lies at a depth of 0.0 Å for W and 0.7 Å for C", "bare_work_function_eV": 4.28}, "film": {"formula": "PtSi", "space_group": "Pnma", "lattice_lengths_A": [5.611, 3.606, 5.932], "face": "(100)", "cells_in_the_ending": 1, "outer_planes_before_relaxing": "Si, Pt₂ at 1.0 Å, Si at 2.0 Å, Si at 2.8 Å", "on_the_relaxed_bare_face": "each element's outermost atom lies at a depth of 0.0 Å for Si and 0.9 Å for Pt", "note": "The lattice lengths are the unstrained crystal's, and the bare levels the strained film's.", "bare_work_function_eV": 5.14}, "fit": "2 cells of PtSi(100) on 1 of W₂C(101), with [001] along [010], in 42.5 Å² and 82 atoms; the film is strained by +2.2% and −2.8% in the plane and +0.8% along its normal", "values": {"work_of_separation_J_per_m2": 4.23, "shortest_distance_across_A": 2.5, "contact_potential_eV": 0.85}, "standard_errors": {}, "definitions": {"work_of_separation_J_per_m2": "The energy to part the interface into two relaxed slabs, with the film still strained.", "shortest_distance_across_A": "The shortest distance between an atom of the substrate and one of the film.", "contact_potential_eV": "The film's work function less the substrate's, on the bare faces that join."}, "search": ["the learned potential PET-MAD, with D3's dispersion, relaxed 48 placings of 3 pairs of endings, and has a work of separation of 4.21 J/m² for this one", "W₂C ends, before relaxing and in one cell of its face, in W, W₂ at 1.2 Å, WC₂ at 1.5 Å, W at 1.7 Å (the cut goes through a plane of W₂, and leaves it partly filled, with W)", "PtSi ends, before relaxing and in one cell of its face, in Si, Pt₂ at 1.0 Å, Si at 2.0 Å, Si at 2.8 Å"], "other_endings": ["in the same DFT with W₂C ending in W₂, WC₂ at 0.4 Å, W at 0.6 Å, W₂ at 1.8 Å, which ranks 0.44 J/m² behind: contact potential +0.59 eV and work of separation 3.70 J/m², with a bare work function of 4.54 eV for W₂C and Pt–C nearest across (its joined cell's furthest atom, of Si, moved 0.46 Å)", "in the same DFT with W₂C ending in WC₂, W₂ at 0.5 Å, W₂ at 1.7 Å, WC₂ at 2.1 Å (the cut goes through a plane of W₂C₂, and leaves it partly filled, with WC₂), which ranks 0.83 J/m² behind: contact potential +0.57 eV and work of separation 3.38 J/m², with a bare work function of 4.56 eV for W₂C and Pt–C nearest across (its joined cell's furthest atom, of Si, moved 1.48 Å; less sure, for a rearranged joined cell)"], "bonding": "shortest distance across 2.50 Å (Si–W, the film's atom first); contacts within 1.17 times their covalent radii and 0.7 Å of both atoms' shortest: Si–W 16.5 per nm² at 2.50–2.88 Å, Pt–W 16.5 per nm² at 2.59–3.25 Å", "structure": {"cell_A": [[6.063, 0.0, 0.0], [0.0, 7.008, 0.0], [0.0, 0.0, 40.32]], "symbols": "W C C W W W W C C W W W W C C W W W W C C W W W W C C W W W W C C W W W W C C W W W Si Pt Pt Si Si Pt Pt Si Si Pt Pt Si Si Pt Pt Si Si Pt Pt Si Si Pt Pt Si Si Pt Pt Si Si Pt Pt Si Si Pt Pt Si Si Pt Pt Si", "substrate_atoms": 42, "positions_from_the_learned_potential_A": [[0.81, 2.89, 7.49], [2.15, 1.39, 7.28], [0.67, 4.93, 7.43], [0.76, 6.92, 7.83], [3.6, 0.17, 7.98], [2.33, 4.92, 8.89], [5.31, 4.83, 9.02], [3.79, 3.45, 9.09], [5.32, 6.94, 9.22], [5.32, 2.06, 9.4], [2.31, 2.04, 9.43], [3.8, 6.78, 10.65], [0.77, 6.78, 10.7], [2.29, 5.33, 10.94], [0.75, 1.85, 10.93], [0.73, 3.93, 11.2], [3.77, 3.88, 11.27], [2.29, 1.73, 12.39], [5.32, 1.69, 12.43], [3.77, 0.27, 12.69], [5.33, 3.78, 12.69], [5.32, 5.86, 12.95], [2.29, 5.82, 13.0], [3.78, 3.67, 14.11], [0.74, 3.61, 14.19], [2.3, 2.19, 14.42], [0.74, 5.71, 14.43], [0.75, 0.79, 14.7], [3.79, 0.74, 14.77], [2.29, 5.6, 15.87], [5.33, 5.57, 15.94], [3.81, 4.14, 16.14], [5.31, 0.66, 16.24], [5.4, 2.76, 16.47], [2.31, 2.7, 16.45], [3.73, 0.46, 17.66], [0.82, 0.44, 17.63], [2.27, 6.01, 17.97], [0.73, 2.49, 17.97], [0.75, 4.57, 18.21], [3.75, 4.58, 18.19], [2.42, 2.44, 19.1], [5.83, 1.75, 33.04], [1.13, 3.5, 32.19], [3.62, 1.75, 32.07], [4.93, 3.5, 31.2], [1.85, 1.76, 30.42], [0.45, 3.51, 29.32], [4.16, 1.76, 29.24], [2.76, 3.51, 28.36], [5.83, 1.76, 27.5], [1.16, 3.5, 26.53], [3.51, 1.75, 26.46], [4.9, 3.5, 25.48], [1.96, 1.78, 24.64], [0.49, 3.53, 23.74], [4.17, 1.81, 23.42], [2.78, 3.55, 22.65], [0.02, 1.69, 21.78], [1.02, 3.69, 20.99], [4.03, 1.08, 20.6], [4.9, 3.33, 20.01], [5.83, 5.26, 33.04], [1.13, 7.01, 32.19], [3.62, 5.26, 32.07], [4.93, 7.01, 31.2], [1.85, 5.26, 30.42], [0.45, 0.01, 29.32], [4.16, 5.26, 29.24], [2.76, 0.0, 28.36], [5.83, 5.26, 27.5], [1.16, 7.01, 26.53], [3.51, 5.26, 26.46], [4.9, 7.0, 25.48], [1.85, 5.3, 24.69], [0.5, 0.09, 23.7], [4.15, 5.34, 23.74], [2.81, 0.03, 22.56], [5.77, 5.38, 21.97], [1.17, 6.87, 20.74], [3.56, 5.17, 20.99], [5.25, 6.36, 19.31]], "relaxed_positions_A": [[0.81, 2.89, 7.49], [2.15, 1.39, 7.28], [0.67, 4.93, 7.43], [0.76, 6.92, 7.83], [3.6, 0.17, 7.98], [2.33, 4.92, 8.89], [5.31, 4.83, 9.02], [3.79, 3.45, 9.09], [5.32, 6.94, 9.22], [5.32, 2.06, 9.4], [2.31, 2.04, 9.43], [3.8, 6.78, 10.65], [0.77, 6.78, 10.7], [2.29, 5.33, 10.94], [0.75, 1.85, 10.93], [0.73, 3.93, 11.2], [3.77, 3.88, 11.27], [2.29, 1.73, 12.39], [5.32, 1.69, 12.43], [3.77, 0.27, 12.69], [5.33, 3.78, 12.69], [5.32, 5.86, 12.95], [2.29, 5.82, 13.0], [3.78, 3.65, 14.12], [0.74, 3.59, 14.18], [2.3, 2.18, 14.42], [0.74, 5.7, 14.43], [0.73, 0.79, 14.73], [3.78, 0.73, 14.79], [2.29, 5.59, 15.88], [5.36, 5.54, 15.91], [3.82, 4.13, 16.15], [5.31, 0.64, 16.25], [5.44, 2.76, 16.48], [2.3, 2.72, 16.46], [3.74, 0.43, 17.64], [0.8, 0.42, 17.66], [2.27, 5.99, 17.98], [0.74, 2.49, 17.98], [0.76, 4.57, 18.32], [3.78, 4.59, 18.19], [2.46, 2.42, 19.07], [5.82, 1.64, 33.04], [1.12, 3.39, 32.19], [3.61, 1.64, 32.07], [4.92, 3.4, 31.2], [1.84, 1.65, 30.42], [0.44, 3.4, 29.32], [4.15, 1.65, 29.24], [2.75, 3.4, 28.35], [5.82, 1.65, 27.5], [1.15, 3.39, 26.53], [3.5, 1.65, 26.46], [4.89, 3.39, 25.48], [1.91, 1.67, 24.66], [0.5, 3.43, 23.78], [4.19, 1.67, 23.52], [2.82, 3.41, 22.63], [-0.04, 1.54, 21.77], [1.01, 3.5, 21.05], [3.94, 0.99, 20.64], [4.89, 3.25, 20.0], [5.82, 5.15, 33.04], [1.12, 6.9, 32.19], [3.61, 5.15, 32.07], [4.92, 6.9, 31.2], [1.84, 5.15, 30.42], [0.44, -0.1, 29.32], [4.15, 5.15, 29.24], [2.75, -0.1, 28.35], [5.82, 5.15, 27.5], [1.15, 6.9, 26.53], [3.5, 5.15, 26.46], [4.89, 6.89, 25.48], [1.85, 5.2, 24.69], [0.49, -0.04, 23.68], [4.18, 5.2, 23.74], [2.79, -0.12, 22.57], [5.77, 5.26, 21.91], [1.15, 6.77, 20.68], [3.55, 5.08, 20.98], [5.21, 6.38, 19.37]], "largest_force_eV_per_A": 0.046}, "run_times": ["structure search with the learned potential PET-MAD and D3 (82 atoms): 150 s on 16 vCPUs (Intel Xeon).", "r²SCAN+rVV10 relaxation of a slab in our DFT code, 7 runs (40 to 82 atoms): 61 to 208 s each on 16 vCPUs (AMD EPYC, Intel Xeon).", "r²SCAN+rVV10 single point of a slab in our DFT code, 7 runs (40 to 82 atoms): 34 to 265 s each on 16 vCPUs (AMD EPYC, Intel Xeon)."]}